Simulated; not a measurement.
{"formula": "Cd2GeO4", "space_group": "Pnma", "property": "relaxed structure and ground state", "method": {"name": "SCAN", "program": "VASP 6.6.1", "in_general": "The crystal is relaxed with density functional theory in VASP, a plane-wave PAW code, using SCAN, a meta-GGA functional, with spin. DFT starts from a learned potential's guess (PET-MAD or PET-OMat) where that lies near the starting structure, and from the starting structure too where the guess goes far. A few collinear magnetic orders are tried wherever a moment survives, and the relaxation keeps the starting symmetry unless such an order lowers it. All this is at 0 K, for perfectly ordered crystals, without zero-point energy, spin–orbit coupling, a Hubbard U or long-range dispersion forces. VASP gives the energies, forces and stresses, and our own optimiser moves the atoms and the cell, with the stress corrected for the finite cutoff."}, "structure": {"cell": {"a": 11.172, "b": 6.585, "c": 5.217}, "sites": [["Cd", "4a", 0, 0, 0], ["Cd", "4c", 0.2196, 0.25, 0.4886], ["Ge", "4c", 0.4015, 0.25, 0.9336], ["O", "4c", 0.0472, 0.25, 0.7104], ["O", "4c", 0.4035, 0.25, 0.2682], ["O", "8d", 0.1653, 0.5385, 0.2791]], "relaxed_in": "SCAN", "starting_structure": "a measured one from the Crystallography Open Database", "before_relaxation": {"space_group": "Pnma", "cell": {"a": 11.12, "b": 6.57, "c": 5.19}, "sites": [["Cd", "4a", 0, 0, 0], ["Cd", "4c", 0.221, 0.25, 0.478], ["Ge", "4c", 0.4, 0.25, 0.93], ["O", "4c", 0.041, 0.25, 0.706], ["O", "4c", 0.4, 0.25, 0.254], ["O", "8d", 0.164, 0.528, 0.276]]}}, "values": {"volume_Å3_per_atom": 13.71, "density_g_per_cm3": 6.26, "formation_energy_eV_per_atom": -1.543, "band_gap_eV": 1.59, "least_direct_gap_eV": 1.59, "magnetic_order": "none"}, "measured": ["Measured at an unlisted temperature: a = 11.120 Å, b = 6.570 Å and c = 5.190 Å (Kristallografiya 17, 217, 1972; COD 1525661). The relaxed volume is 1.2% larger. In the measured cell, the relaxed fractional coordinates put every atom within 0.09 Å of its measured place."], "notes_on_the_results": {"notes": ["Relaxed Cd₂GeO₄: space group Pnma, 28 atoms in the primitive cell, 13.71 Å³ per atom, 6.26 g/cm³", "Neighbours: Cd1 has 6 O (2 at 2.30, 2 at 2.31 and 2 at 2.37 Å) [CdO₆ octahedron, angles 72 to 108°]. Cd2 has 6 O at 2.25 to 2.43 Å [CdO₆ octahedron, angles 70 to 113°]. Ge has 4 O (1 at 1.75, 2 at 1.77 and 1 at 1.79 Å) [GeO₄ tetrahedron, angles 101 to 117°]. O1 has 1 Ge at 1.79 Å and 3 Cd (1 at 2.25 and 2 at 2.30 Å). O2 has 1 Ge at 1.75 Å and 3 Cd (2 at 2.31 and 1 at 2.35 Å). O3 has 1 Ge at 1.77 Å and 3 Cd (1 at 2.27, 1 at 2.37 and 1 at 2.43 Å). The shortest Cd–Ge distance is 3.01 Å and Cd–Cd 3.29 Å.", "Formation energy: −1.543 eV per atom, from hcp Cd (space group P6_3/mmc), Ge (space group Fd-3m) and O₂ molecules.", "Magnetism: no moments survive from a start with parallel spins.", "Band gap (SCAN): 1.59 eV, direct, at Γ."]}, "run_times": {"this_calculation": ["The learned potential PET-MAD, first guess at the structure, which DFT may not use (28 atoms): 11 s on 4 vCPUs (AMD EPYC).", "VASP, SCAN single point, 2 runs (28 atoms): 5.5 min (18 k-points, spin-polarised, light settings) and 9.1 min (60 k-points) on 16 vCPUs (AMD EPYC).", "The learned potential PET-OMat, finite-difference Hessian to precondition DFT's relaxation (28 atoms): 12 s on 4 vCPUs (AMD EPYC).", "VASP, SCAN relaxation (28 atoms, 18 k-points, 3 steps): 17 min on 16 vCPUs (AMD EPYC).", "VASP, SCAN single point with band energies (28 atoms, 24 k-points, bands at 58 k-points): 20 min on 16 vCPUs (AMD EPYC).", "Together these used 14 vCPU-hours."]}}